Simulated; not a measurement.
{"formula": "Ba2PtZn2", "space_group": "C2/m", "property": "surface energy and work function", "of": {"face": "(0 0 1)", "termination": "Ba, with Zn at 0.26 Å beneath it as cut"}, "method": {"name": "r²SCAN on a slab", "program": "dft", "known_error": "In our r²SCAN tests, work functions were 0.2 eV too low on average and up to 0.7 (37 faces of 16 crystals), and five elements' mean surface energies within 21% of measurement; compounds' are untested."}, "notes": ["The surface stress is rough: in our test on one face of a metal, it went from 0.8 to 1.9 N/m with the mesh and the thickness.", "The cut breaks 15.1 Ba–Zn (3.63 Å) bonds per nm², for the two new faces together.", "The slab is bare and stoichiometric. A learned potential (PET-OMat) chose its cut and starting positions, from which r²SCAN relaxed it. A reconstruction may have been missed, and no other thickness was tried.", "The values leave out spin–orbit coupling."], "caution": "Some of these results are doubtful; see the notes after them.", "structure": {"cell": {"a": 12.122, "b": 4.372, "c": 12.293, "beta": 113.5}, "sites": [["Ba", "4i", 0.0881, 0, 0.3872], ["Ba", "4i", 0.2982, 0, 0.867], ["Pt", "4i", 0.4277, 0, 0.1834], ["Zn", "4i", 0.0359, 0, 0.9088], ["Zn", "4i", 0.3722, 0, 0.3641]], "relaxed_in": "r²SCAN", "starting_structure": "a calculated one from the Alexandria database", "slab": {"atoms": 10, "thickness_A": 11.3, "surface_cell": {"a": 4.37, "b": 6.44, "gamma": 109.8}}}, "values": {"surface_energy_J_per_m2": 0.39, "work_function_eV": 2.24, "tensile_surface_stress_averaged_over_directions_N_per_m": -0.1, "outer_atoms_move_out_from_slab_middle_A": {"Ba": 0.03}}, "ground_state": {"method": "r²SCAN", "program": "dft", "energy_above_hull_meV_per_atom": 32, "magnetic_order": "none"}, "notes_on_the_results": {"notes": ["The atoms of so soft a crystal can stay where the learned potential left them, with forces under the limit, so the outer atoms' moves are unsure."]}, "run_times": {"this_property": ["The learned potential PET-OMat, first guess at the structure, which DFT may not use (10 atoms): 9 s on 4 vCPUs (AMD EPYC).", "The learned potential PET-OMat, screening and relaxations of candidate slabs, 3 runs (at most 112 atoms): from 25 s (1 face) to 5.4 min (15 faces) on 16 vCPUs (AMD EPYC), summing to 6.7 min.", "r²SCAN relaxation in a fixed cell, 4 runs (cell with vacuum): from 27 s (10 atoms, 81 k-points, 4 steps) to 2.4 min (30 atoms, 36 k-points, 5 steps) on 16 vCPUs (Intel Xeon), summing to 5.8 min.", "r²SCAN single point, 7 runs: from 26 s (10 atoms, 169 k-points, cell with vacuum) to 78 s (10 atoms, 780 k-points) on 16 vCPUs, summing to 5.8 min.", "Together these used 4.9 vCPU-hours.", "These runs were for 4 cuts of its faces together."]}}